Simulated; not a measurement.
{"formula": "C4H5AgN2", "space_group": "P2_1/c", "property": "point defect", "of": {"defect": "Ag vacancy", "site": ["Ag", "2b", 0.5, 0, 0]}, "method": {"name": "r²SCAN+rVV10 supercell at one k-point, searched from several starting structures in PBEsol, corrected for its size, and set against HSE06's band edges", "program": "VASP 6.6.1, with our DFT code for the band edges and the permittivity, and pydefect 0.10.1 for the correction"}, "notes": ["The remaining notes are on the crystal's structure and ground state.", "The gap in r²SCAN+rVV10 is typically 20 to 30% too narrow, by our tests."], "caution": "Some of these results are doubtful; see the notes after them.", "structure": {"cell": {"a": 7.372, "b": 5.81, "c": 12.807, "beta": 121.6}, "sites": [["Ag", "2a", 0, 0, 0], ["Ag", "2b", 0.5, 0, 0], ["C", "4e", 0.1565, 0.0655, 0.2717], ["C", "4e", 0.2646, 0.5464, 0.8818], ["C", "4e", 0.2666, 0.7368, 0.2443], ["C", "4e", 0.308, 0.5442, 0.1842], ["N", "4e", 0.1581, 0.5724, 0.685], ["N", "4e", 0.3353, 0.746, 0.3643], ["H", "4e", 0.0805, 0.2317, 0.2492], ["H", "4e", 0.1595, 0.4795, 0.1054], ["H", "4e", 0.2975, 0.4918, 0.9704], ["H", "4e", 0.3848, 0.0973, 0.7482], ["H", "4e", 0.4125, 0.598, 0.1517]], "relaxed_in": "r²SCAN+rVV10", "starting_structure": "a measured one from the Crystallography Open Database"}, "values": {"stable_charges": null, "transition_levels": null, "formation_energy_with_fermi_level_at_valence_band_top_eV": null, "formation_energy_with_fermi_level_in_mid_gap_eV": null}, "ground_state": {"method": "r²SCAN+rVV10", "program": "our DFT code", "energy_above_hull_meV_per_atom": 194, "magnetic_order": "none"}, "notes_on_the_results": {"notes": ["Charges from +3 to −1 were calculated, in a supercell of 96 atoms whose images lie 9.4 Å apart. There, at one mean-value k-point, away from Γ, VASP relaxed 14 defect structures with PBEsol, and then, with r²SCAN+rVV10, the best at each charge that the defect held. A relaxation stops, often at its first step in the second functional, once it is predicted to gain under 4 meV more in the first or 8 meV in the second, and that gain is counted. One that runs out of steps may have up to 50 meV left. The size correction (after Kumagai and Oba) uses a static permittivity taken as 3.3 to 3.9 by axis. In our DFT code's perturbation theory with r²SCAN a polar vibration is too near zero in frequency to fix the permittivity, and that vibration is taken as real and very soft. Of two sites it is on the one that is lowest at a charge of +1, by 0.03 eV in PBEsol. Its other charges were started only there, and on another site its levels may differ.", "The band edges are HSE06's, by our DFT code, 4.6 eV apart. Aligned by the mean electrostatic potential, HSE06's valence-band top lies 0.44 eV below r²SCAN+rVV10's, and its conduction-band bottom 0.42 eV above r²SCAN+rVV10's, whose gap is 3.71 eV with the supercell's settings. Unless it is said below, a deep level stays put while those edges move, so its depth changes by that edge's shift.", "The defect's levels aren't settled, since at a charge of +3 and +1 a run didn't finish or didn't settle.", "The study goes on without counting those runs of the defect, so none of the numbers below is settled. That leaves no calculated state at a charge of +3 and +1, though one there may be stable. It may lie far lower, so any formation energy below may be far too high, and any charge beyond those that were calculated is a guess. As the Fermi level rises through the gap, the defect's charge goes from 0 to −1. (0/−1) isn't settled: at a charge of 0, no state was found that holds its hole, but with a calculated band mass of 3.4 free-electron masses that would be bound too tightly for a hydrogen-like model. It isn't known whether the defect can turn positive.", "At a charge of −1, its 2 nearest N (at first 2.08 Å away) move about 0.05 Å outwards.", "Formation energy, not settled: 0.68 eV with the Fermi level in mid-gap (2.72 eV or less at the valence-band top and −1.61 eV at the conduction-band bottom), with a chemical potential, counted from the element at 0 K, of 0.00 eV for Ag, in equilibrium with elemental Ag, elemental C and solid C₃H₆N₆. By these energies the crystal can't form from H₂ and N₂ at 1000 K and 1 bar (−0.71 eV for H and −1.03 eV for N), so, of the growths that its competing phases allow, the one that needs the least of those gases is taken, whether or not it is the best. Where the energy is below zero, the defect would form until it had moved the Fermi level. These energies put the crystal 194 meV per atom above its competing phases of other formulas, so it is taken as level with them, which narrows the chemical potentials' range or fixes them.", "At a charge of +3 and +1 at least one starting structure didn't settle, or rearranged the whole cell, and is left out.", "These further numbers aren't settled. With a calculated band mass of 3.4 free-electron masses, a hydrogen-like model would bind the hole at a charge of 0 by roughly 3.6 eV, though it doesn't hold for so tight an orbit.", "The remaining notes are on the crystal's structure and ground state.", "Its volume ends 7% smaller than in the measured structure from which it began. The calculation leaves out thermal and zero-point expansion."], "on_the_method": {"known_error": "This sort of defect wasn't checked systematically, but donors' levels deeper than 0.1 eV were 0.4 eV from measured ones on average, and anion vacancies' 0.6 eV; formation energies were 0.5 eV off for Schottky and Frenkel pairs, nearly all in halides, and a like calculation of neutral oxygen vacancies was 0.8 eV off."}}, "run_times": {"this_property": ["Our DFT code, r²SCAN single point (48 atoms, 18 k-points): 17 s on 4 vCPUs (AMD EPYC).", "Our DFT code, r²SCAN single point (48 atoms, 90 k-points): 19 s on 16 vCPUs (AMD EPYC).", "Our DFT code, r²SCAN single point with band energies, 2 runs (48 atoms, 18 k-points): 11 s (bands at 26 k-points) and 19 s (bands at 73 k-points) on 16 vCPUs (AMD EPYC).", "Our DFT code, HSE06 single point with band energies (48 atoms, 18 k-points, bands at 3 k-points): 2.9 min on 16 vCPUs (AMD EPYC).", "Our DFT code, r²SCAN single point with band energies (48 atoms, 48 k-points, bands at 4 k-points): 10 s on 16 vCPUs (AMD EPYC).", "Our DFT code, r²SCAN DFPT Γ-point phonons, permittivity and Born charges with their ground state (48 atoms, 18 k-points, further k-points of its own for the field's response): 92 s on 16 vCPUs (AMD EPYC).", "pydefect, finite-size charge corrections, 14 runs: 2 to 3 s each on 4 vCPUs (AMD EPYC), summing to 38 s.", "Its runs, timed or not, include those on the perfect crystal, and any on an element, but not those behind its hull of competing phases."]}}